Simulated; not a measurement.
{"formula": "TlAg2VS4", "space_group": "I-42m", "property": "refractive index and optical absorption", "method": {"name": "r²SCAN by independent particles, moved to HSE06's gap, without excitons, local fields, phonons or spin–orbit coupling", "program": "dft", "known_error": "In our tests on 54 crystals with direct gaps over 1.2 eV, it missed the refractive index measured below the gap by 3% on average, while Abbe numbers were about a quarter too high, and absorption near the edge was often only half the measured."}, "notes": ["The onsets share the error of HSE06's gap. In our tests on nine compounds of Cu with an early transition metal, HSE06 was usually too wide, by 0.3 eV on average, and in two such oxides of Ag it was within 0.25.", "Coordinates of k are in the reciprocal axes of the conventional cell.", "The remaining notes are on the crystal's structure and ground state.", "r²SCAN puts Cu's and Ag's filled d levels too high, so such a compound's gap is typically 0.6 to 1.1 eV too narrow, and can close."], "caution": "Some of these results are doubtful; see the notes after them.", "structure": {"cell": {"a": 6.588, "c": 8.651}, "sites": [["Tl", "2a", 0, 0, 0], ["Ag", "4d", 0, 0.5, 0.25], ["V", "2b", 0, 0, 0.5], ["S", "8i", 0.1895, 0.1895, 0.3556]], "relaxed_in": "r²SCAN", "starting_structure": "a calculated one from the Alexandria database"}, "values": {"refractive_index_at_long_wavelengths": 3.44, "electronic_permittivity": 11.9, "refractive_index_at_589_nm": 2.8, "refractive_index_at_589_nm_by_polarisation": {"across c": 3.13, "along c": 2.01}, "birefringence_at_long_wavelengths": 0.132, "birefringence_at_589_nm": 1.123, "abbe_number": null, "onset_of_direct_absorption_at_1_per_μm_eV": 0.82, "onset_above_band_gap_eV": 0.0, "onset_of_direct_absorption_at_10_per_μm_eV": 1.21, "direct_absorption_at_589_nm_per_μm": 21, "efficiency_of_an_ideal_solar_cell_0.5_μm_thick_by_direct_absorption_percent": 26.0}, "ground_state": {"method": "r²SCAN", "program": "dft", "energy_above_hull_meV_per_atom": 27, "magnetic_order": "none"}, "notes_on_the_results": {"notes": ["Every transition is moved up by 0.56 eV, which makes the least direct gap 0.82 eV, as in HSE06. That is also its band gap.", "The transition across r²SCAN's least direct gap, at the zone-boundary point k = (0, 0, 1), is weak: its Kane energy 2|p|²/m is 0.89 eV, as a mean over polarisations (0.00 across c and 2.7 along c). The first transition at that point whose mean Kane energy is 1 eV or more lies 2.43 eV higher.", "Some polarisation reaches 1 per μm at 0.82 eV, and at 1.15 eV all of them do, a spread of 0.33 eV. By axis, it is first reached at 1.15 eV across c and 0.82 eV along c.", "Up to 8 eV, the mean ε₂, smoothed by 0.1 eV, has 5 peaks, of which the lowest in energy and the most prominent are 13 at 1.4 eV, 8.0 at 3.2 eV, 10 at 4.0 eV and 7.2 at 5.7 eV.", "Light of 589 nm lies above the direct gap, so the index there is the real part of a complex one, which we haven't tested and which can change fast with the wavelength. The mean index doesn't rise from 656 nm to 486, where it is 2.73 and 2.65, so it has no Abbe number.", "Sunlight (AM1.5G) offers 53.5 mA/cm² above the band gap of 0.82 eV, of which a film 500 nm thick on a mirror, with no reflection at its front, absorbs 53.1. With only the radiative loss of a perfect absorber with that gap, a film's efficiency would be 26.0%. That is as uncertain as the absorption near the edge.", "The shift exceeds the gap that it corrects, so the strength of the absorption near the edge is uncertain. If p, d or f levels of Tl form a band edge, spin–orbit coupling mixes them, which can brighten a weak or forbidden transition, though not one that parity forbids, and can shrink the spread between polarisations."]}, "run_times": {"this_property": ["HSE06 single point with band energies, 2 runs (8 atoms, 5×5×5 k-mesh): 29 s (bands at 2 k-points) and 45 s (bands at 3 k-points) on 16 vCPUs (Intel Xeon).", "HSE06 single point (8 atoms, 5×5×5 k-mesh): 26 s on 16 vCPUs (Intel Xeon).", "r²SCAN single point with independent-particle optics (8 atoms, 192 k-points, 85 bands, k·p interpolation between the k-points): 40 s on 4 vCPUs (AMD EPYC).", "r²SCAN single point with independent-particle optics (8 atoms, 192 k-points, 1 k-point for the optics, 16 empty bands): 18 s on 4 vCPUs (AMD EPYC).", "Together these used 31 vCPU-minutes."]}}